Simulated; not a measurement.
{"formula": "Tl2BiScS4", "space_group": "P2/m", "property": "relaxed structure and formation energy", "method": {"name": "r²SCAN+rVV10", "program": "dft"}, "notes": ["A learned potential took the relaxation's first steps, and DFT finished it. No distortion of lower symmetry was looked for, except any that an order of spins or orbitals brings, so the crystal may be unstable against one.", "The values with spin–orbit coupling rest on a further run, with no atom moved. All the others leave it out. In our tests on four compounds of Pb, formation energies lay 0.12 eV per atom below measured enthalpies on average without the coupling, and 0.03 below with it.", "The hull is built from a list of measured and predicted phases of these elements, in the same method. Most of those were relaxed by a learned potential and then loosely by DFT, which in a few left the potential's cell as it was.", "In our tests the cohesive energies of 22 transition metals missed by 0.4 eV per atom on average, and a compound carries its elements' errors in proportion.", "Without spin–orbit coupling, which lowers free atoms of Tl, Pb, Bi and Po, the cohesive energy is too high.", "A label such as Tl1 counts that element's sites, in the structure's order.", "Our list of phases has no other structure of this formula, so none was compared.", "Without spin–orbit coupling, the gap in r²SCAN+rVV10 of a compound of Pb, Bi or Po can be far wider than the real one, as it is in PbTe and Bi₂Te₃.", "With spin–orbit coupling a gap in r²SCAN+rVV10 is usually too narrow, so it needn't be nearer the real one than the gap without."], "values": {"formation_energy_eV_per_atom": -1.04, "energy_above_hull_meV_per_atom": 15, "cohesive_energy_eV_per_atom": 4.01, "band_gap_eV": 0.82, "gap_is_direct": false, "least_direct_gap_eV": 1.46, "density_g_per_cm3": 6.6, "volume_Å3_per_atom": 24.88, "magnetic_order": "none", "formation_energy_with_spin_orbit_eV_per_atom": -0.959, "band_gap_with_spin_orbit_eV": 0.42, "least_direct_gap_with_spin_orbit_eV": 0.97, "dimensions_of_bonding": 3, "is_polar": false, "nearest_neighbours_Å": {"Sc–S": 2.62, "Bi–S": 2.79, "Tl–S": 3.11}, "neighbours": {"Tl1": "6 S at 3.25 Å [TlS₆ octahedron, angles 74 to 106°]", "Tl2": "6 S (4 at 3.11 and 2 at 3.12 Å)", "Bi": "6 S at 2.79 Å [BiS₆ octahedron, angles 83 to 97°]", "Sc": "6 S (2 at 2.62 and 4 at 2.64 Å) [ScS₆ octahedron, angles 84 to 96°]", "S1": "1 Sc at 2.62 Å, 2 Bi at 2.79 Å and 3 Tl (2 at 3.11 and 1 at 3.25 Å)", "S2": "2 Sc at 2.64 Å, 1 Bi at 2.79 Å and 3 Tl (1 at 3.12 and 2 at 3.25 Å)"}, "shortest_distances_of_other_pairs_Å": {"Tl–Tl": 3.92, "Bi–Bi": 3.92, "Sc–Sc": 3.92, "Bi–Sc": 3.96}, "lowest_mixture_of_other_formulas": [{"formula": "TlBiS2", "space_group": "R-3m", "share_of_atoms": 0.5, "formation_energy_eV_per_atom": -0.502, "structure_is_from": "the Materials Project"}, {"formula": "TlScS2", "space_group": "P6_3/mmc", "share_of_atoms": 0.5, "formation_energy_eV_per_atom": -1.608, "structure_is_from": "the Materials Project"}], "energy_above_that_mixture_meV_per_atom": 15}, "structure": {"cell": {"a": 6.872, "b": 3.921, "c": 7.717, "beta": 106.79}, "sites": [["Tl", "1a", 0, 0, 0], ["Tl", "1e", 0.5, 0.5, 0], ["Bi", "1f", 0, 0.5, 0.5], ["Sc", "1g", 0.5, 0, 0.5], ["S", "2m", 0.2544, 0, 0.704], ["S", "2n", 0.2855, 0.5, 0.3057]], "relaxed_in": "r²SCAN+rVV10", "before_relaxation": {"source": "a calculated one from the Alexandria database", "space_group": "P2/m", "cell": {"a": 6.946, "b": 3.971, "c": 7.786, "beta": 106.89}, "sites": [["Tl", "1a", 0, 0, 0], ["Tl", "1e", 0.5, 0.5, 0], ["Bi", "1f", 0, 0.5, 0.5], ["Sc", "1g", 0.5, 0, 0.5], ["S", "2m", 0.2543, 0, 0.7021], ["S", "2n", 0.2867, 0.5, 0.3078]]}}, "notes_on_the_results": {"notes": ["Through its 6 S, Tl1 shares edges with 6 Tl, 4 Bi and 2 Sc, and corners with 6 Sc. Through its 6 S, Tl2 shares edges with 6 Tl, 2 Bi and 4 Sc, and corners with 6 Bi. Through its 6 S, Bi shares edges with 6 Tl, 2 Bi and 4 Sc, and corners with 6 Tl. Through its 6 S, Sc shares edges with 6 Tl, 4 Bi and 2 Sc, and corners with 6 Tl.", "The formation energy is relative to hcp Tl, rhombohedral Bi, hcp Sc (ferromagnetic in r²SCAN+rVV10, unlike the real metal; the moments lower that metal by about 40 meV per Sc atom) and orthorhombic S₈.", "No moments survive from a start with parallel spins.", "The band gap is indirect, from the zone-boundary point k = (0, 0, 0.5) to the zone-boundary point k = (0.5, 0.5, −0.5). The least direct gap lies at Γ. Here k is in the reciprocal axes of the conventional cell."], "on_the_method": {"known_error": "On compounds with a large volume per atom in our tests, it missed measured formation enthalpies by 0.06 eV per atom and volumes by 1.7% on average. Its competing phases and elements may have used any of our builds. Put on one zero, their energies agreed within 0.13 meV per atom in nine of ten, but about one magnetic run in fifty ended in another state."}}, "run_times": {"relaxation_and_ground_state": ["The learned potential PET-MAD, first guess at the structure, which DFT may not use (8 atoms): 19 s on 4 vCPUs (AMD EPYC).", "r²SCAN+rVV10 single point, 2 runs (8 atoms): 13 s (60 k-points) and 18 s (48 k-points, spin-polarised) on 4 vCPUs (Intel Xeon).", "r²SCAN+rVV10 relaxation (8 atoms, 48 k-points, 6 steps): 21 s on 4 vCPUs (Intel Xeon).", "r²SCAN+rVV10 relaxation (8 atoms, 200 k-points, 2 steps): 10 s on 16 vCPUs (Intel Xeon).", "r²SCAN+rVV10 single point with band energies (8 atoms, 120 k-points, bands at 185 k-points): 9 s on 16 vCPUs (Intel Xeon).", "r²SCAN+rVV10 single point with band energies (8 atoms, 120 k-points, bands at 24 k-points): 16 s on 4 vCPUs (Intel Xeon).", "r²SCAN+rVV10+SOC single point with band energies, 2 runs (8 atoms, 60 k-points): 7 s (bands at 12 k-points) and 13 s (with a search for the band edges over many further k-points) on 16 vCPUs (Intel Xeon).", "Together these used 16 vCPU-minutes."]}}